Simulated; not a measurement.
{"formula": "CaMg9Pt2", "space_group": "I4_1/amd", "property": "orbital make-up of the electronic states", "method": {"name": "r²SCAN, with Löwdin's projections of the states", "program": "our DFT code", "known_error": "In our tests on 61 crystals, our DFT code and VASP agreed within 0.05 eV on a centre and 1 point on a share nine times in ten, but another choice of orbitals often changes a share by 10 to 60% of itself, and typically moves a centre by 0.1 eV, or by 0.3 for an early metal's d and 0.7 for a metal's p."}, "notes": ["Our DFT code projects the states on free atoms' orbitals, made orthogonal by Löwdin's method, and our own script averages over energy, so counts and shares are approximate.", "A shell's centre is the mean energy of the middle 80% of its filled states, over all its element's atoms, and its marks are the means around their 10% and 90% points. Its count includes its share of the bonds, so a formally empty shell has one too.", "Energies are from the Fermi level, and states are counted down to −12 eV. A shell may have gaps between its marks, so its centre is a mean and needn't be a level. Weight in a distant band can pull a mark far out, and the centre too.", "Densities of states are of both spins, and are converged to about 5%, except beside narrow peaks and in dips. Those at the Fermi level are averaged over about 0.1 eV, so beside a steep edge they take in its tail.", "The empty d shell of Ca is projected on for the shares, and not for the counts.", "The d shell of Ca is wide enough to take in part of the neighbours' states, so its weight at the Fermi level can be too high.", "These states are calculated without spin–orbit coupling, which would split Pt 5d."], "caution": "Some of these results are doubtful; see the notes after them.", "values": {"filled_shells": {"Pt 5d": {"electrons_per_atom": 9.5, "centre_eV": -3.31, "lower_mark_eV": -4.1, "upper_mark_eV": -2.3}}, "states_at_the_fermi_level_per_eV_per_atom": 0.56, "mean_states_per_eV_per_atom_in_ranges_from_the_fermi_level": {"−1.5 to 0 eV": 0.38, "−0.3 to 0 eV": 0.52, "0 to 0.3 eV": 0.55, "0 to 1.5 eV": 0.38}, "shares_at_the_fermi_level_percent": {"Ca 3d": 13, "Pt 5d": 7, "the rest": 80}, "states_at_the_fermi_level_per_eV_per_atom_of_its_element": {"Ca 3d": 0.91, "Pt 5d": 0.22}}, "structure": {"origin_choice": 2, "cell": {"a": 11.663, "c": 7.55}, "sites": [["Ca", "4a", 0, 0.75, 0.125], ["Mg", "4b", 0, 0.25, 0.375], ["Mg", "32i", 0.1226, 0.0525, 0.1936], ["Pt", "8d", 0, 0, 0.5]], "relaxed_in": "r²SCAN", "starting_structure": "a calculated one from the Alexandria database"}, "ground_state": {"method": "r²SCAN", "program": "our DFT code", "energy_above_hull_meV_per_atom": 61, "magnetic_order": "none"}, "notes_on_the_results": {"notes": ["Within 1.5 eV of the Fermi level the density of states, per eV and atom and averaged over about 0.1 eV, is highest (0.58) at +0.05 eV. Within 1.5 eV of the Fermi level it is lowest (0.26) at +0.80 eV.", "The rest of the states lies in shells that aren't named, such as most elements' outer s, or in no orbital, as between the atoms. At the Fermi level it is so large that the named shells are a poor description. Most metals' empty p shells aren't projected on, so their neighbours' counts and shares take in part of that weight."]}, "run_times": {"this_property": ["Our DFT code, r²SCAN single point with density of states, 2 runs (24 atoms, 6×6×6 k-mesh, 11×11×11 k-mesh for the density of states): 94 s to 1.7 min each on 16 vCPUs (Intel Xeon).", "Of these, the runs added for the analysis of the shells (methods run: r²SCAN) used 27 vCPU-minutes.", "Of these, the runs added for the analysis of the Fermi level (methods run: r²SCAN) used 25 vCPU-minutes.", "A calculation may also rest on runs that weren't added for it."]}}